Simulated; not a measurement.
{"material": "amorphous Hf₇₀Zr₂₀Al₁₀ oxide", "family": "amorphous high-κ oxides", "design": {"base": "Hf", "second": "Zr", "second_percent": 20, "third": "Al", "third_percent": 10, "fourth": null, "fourth_percent": 0, "nitrogen": 0}, "nominal_atomic_percent": {"Al": 3.39, "Hf": 23.73, "O": 66.1, "Zr": 6.78}, "method": "One cell of this glass, which learned potentials quenched from the melt and DFT then relaxed. One cell's values scatter about the glass's. Springs kept the hot anions from pairing. So fast a quench leaves more disorder than a real glass has, and the composition may really crystallise or unmix. VASP then calculated the cells in r²SCAN+rVV10 at one k-point, without spin. A cell counts as relaxed if no force is over 0.15 eV/Å. A learned potential proposes how the ions follow a strain or a field, and directions in which it slides are pinned. That can leave one cell's modulus a fifth too high. The moduli are Voigt's averages, an upper bound. Neighbours are counted within 1.32 times the cation's usual distance to its three nearest anions, and their means are over the cations. The mean bond length averages each kind of bond's median. The formation energy is from the elements' crystals and molecules, whose runs had their own cutoff and k-meshes, with no correction. The electrons' responses are plain r²SCAN's. The spectrum is of independent electrons on a finer mesh, with the empty bands raised by HSE06's shift. Tauc's line is fitted where α is 30,000 to 200,000 per cm, and no gap is given where it ends well below the cells' lowest transitions. The index is at 633 nm, from ε∞ in a finite field, with that spectrum's dispersion.", "check_against_measurements": {"summary": "Against measurements on dense films and bulk glasses of oxides and oxynitrides, this method's mean error, and its root-mean-square error in a change, were: density 1% low and 5% (45 cases); Young's modulus 18% low and 21% (29 cases); index 1% high and 3% (34 cases); dielectric constant κ 3% low and 37% (76 cases); Tauc gap 13% low and 23% (31 cases, and 1 with no value). Over amorphous materials of all sorts, they were 1% high and 2% for 50 bond lengths, and 1% high and 13% for 53 coordination numbers. No formation energy or thermal conductivity was compared.", "properties": {"density": {"bar": "met", "least_change_taken_as_resolved": "12%"}, "Young's modulus": {"bar": "missed, with an error in a change of 21% (23% among films), against a bar of 11% and 64% for predicting no change", "least_change_taken_as_resolved": "26%"}, "refractive index": {"bar": "missed, with an error in a change of 4.1% among films, against a bar of 3.5% and 19% for predicting no change", "least_change_taken_as_resolved": "7%"}, "dielectric constant κ": {"bar": "missed, with an error in a change of 37% (45% among films), against a bar of 15% and 90% for predicting no change", "least_change_taken_as_resolved": "57%"}, "Tauc gap": {"bar": "missed, with an error in a change of 23%, against a bar of 9% and 39% for predicting no change", "least_change_taken_as_resolved": "26%"}, "mean bond length": {"bar": "missed, with an error in a change of 2.7% among films, against a bar of 2% and 22% for predicting no change", "least_change_taken_as_resolved": "4%"}, "mean coordination number": {"bar": "missed, with an error in a change of 13% (15% among films), against a bar of 10% and 69% for predicting no change", "least_change_taken_as_resolved": "17%"}}}, "atoms_in_the_cell": {"Al": 4, "Hf": 24, "O": 68, "Zr": 7}, "density_g_per_cm3": 8.152, "youngs_modulus_gpa": 144.339, "mean_coordination": 6.2, "mean_bond_length_angstrom": 2.078, "formation_energy_ev_per_atom": -3.673, "static_dielectric_constant": 17.71, "refractive_index": 2.084, "tauc_gap_ev": 5.414, "bulk_modulus_gpa": 133.508, "shear_modulus_gpa": 54.682, "electronic_dielectric_constant": 4.216, "hse06_gap_between_levels_at_gamma_ev": 5.288, "failures": [], "structure_from_the_learned_potential": {"cubic_cell_side_angstrom": 10.767, "positions_angstrom": {"Al": [[9.471, 0.25, 2.774], [9.377, 2.086, 6.17], [10.42, 4.641, 6.079], [0.25, 1.12, 0.471]], "Hf": [[6.503, 0.855, 6.191], [6.811, 5.589, 1.748], [6.931, 9.071, 8.816], [7.571, 8.369, 3.41], [4.443, 8.481, 2.311], [0.24, 9.854, 5.398], [2.071, 0.677, 3.121], [9.401, 7.583, 0.398], [5.154, 0.779, 3.021], [0.981, 5.645, 8.896], [6.945, 2.542, 8.931], [3.067, 0.082, 6.975], [1.156, 2.372, 8.384], [10.561, 7.055, 3.495], [3.633, 7.749, 8.334], [2.689, 6.577, 5.486], [5.143, 8.654, 5.515], [10.357, 3.485, 2.957], [4.648, 3.391, 0.893], [1.745, 8.706, 0.507], [4.054, 3.155, 8.016], [4.244, 0.347, 10.379], [5.965, 5.12, 5.777], [2.681, 3.338, 4.986]], "O": [[4.742, 5.272, 1.884], [10.525, 5.972, 10.533], [1.197, 2.536, 3.668], [0.136, 3.762, 9.461], [6.123, 0.041, 9.62], [1.538, 0.045, 1.053], [8.067, 10.051, 2.536], [0.586, 5.309, 2.717], [6.542, 3.172, 5.566], [1.012, 10.75, 7.317], [1.337, 4.814, 5.575], [5.959, 2.688, 2.335], [8.252, 4.11, 8.989], [3.255, 8.734, 6.507], [5.82, 10.747, 1.293], [10.674, 2.957, 6.931], [6.773, 1.086, 4.227], [9.69, 5.968, 5.017], [2.944, 1.377, 8.95], [9.645, 0.226, 0.997], [3.174, 5.092, 4.009], [8.712, 7.007, 2.342], [6.68, 5.073, 3.821], [8.002, 1.827, 7.291], [2.38, 4.1, 8.611], [4.125, 4.185, 6.194], [2.614, 2.181, 6.69], [8.208, 7.525, 8.45], [9.03, 1.894, 3.079], [2.687, 7.451, 1.838], [3.666, 1.945, 3.885], [0.034, 8.766, 10.041], [6.986, 7.57, 5.217], [9.357, 3.467, 4.959], [2.025, 0.009, 5.068], [8.069, 6.036, 0.037], [1.215, 7.778, 4.73], [9.38, 8.506, 4.513], [4.686, 10.734, 5.67], [3.74, 9.283, 0.474], [7.811, 8.822, 0.014], [5.34, 1.638, 7.561], [4.711, 6.759, 6.508], [5.764, 4.283, 8.174], [7.488, 5.674, 6.925], [10.182, 8.709, 6.981], [9.588, 0.465, 5.615], [10.708, 2.764, 1.099], [10.3, 5.771, 7.491], [6.191, 4.582, 0.025], [5.811, 9.425, 3.706], [0.172, 1.035, 9.514], [8.49, 10.449, 8.978], [3.573, 10.174, 2.967], [2.261, 7.282, 9.821], [2.223, 6.537, 7.454], [5.023, 2.451, 9.903], [4.029, 7.608, 4.135], [0.172, 8.081, 1.718], [2.745, 4.042, 0.788], [3.793, 1.5, 1.303], [6.659, 9.641, 6.881], [0.232, 10.51, 3.4], [8.548, 4.247, 2.027], [7.978, 2.095, 10.582], [5.561, 7.455, 9.052], [3.676, 9.759, 8.701], [6.222, 7.518, 2.011]], "Zr": [[8.838, 7.217, 6.405], [6.976, 5.776, 9.003], [9.328, 4.091, 10.691], [10.318, 9.984, 8.567], [2.711, 5.458, 2.105], [7.667, 0.077, 0.431], [7.39, 3.063, 3.739]]}}, "structure_relaxed_by_dft": {"cubic_cell_side_angstrom": 10.761, "positions_angstrom": {"Al": [[9.465, 0.243, 2.772], [9.375, 2.08, 6.168], [10.414, 4.642, 6.074], [0.241, 1.121, 0.462]], "Hf": [[6.507, 0.856, 6.187], [6.81, 5.583, 1.757], [6.92, 9.062, 8.812], [7.56, 8.362, 3.409], [4.444, 8.501, 2.29], [0.255, 9.836, 5.39], [2.07, 0.686, 3.115], [9.388, 7.581, 0.385], [5.153, 0.781, 3.034], [0.991, 5.646, 8.888], [6.937, 2.531, 8.931], [3.071, 0.083, 6.954], [1.164, 2.378, 8.376], [10.539, 7.053, 3.484], [3.627, 7.748, 8.332], [2.68, 6.594, 5.477], [5.14, 8.647, 5.501], [10.36, 3.489, 2.956], [4.641, 3.389, 0.9], [1.731, 8.704, 0.509], [4.059, 3.15, 8.01], [4.237, 0.354, 10.371], [5.966, 5.112, 5.768], [2.684, 3.344, 4.983]], "O": [[4.742, 5.253, 1.902], [10.518, 5.97, 10.524], [1.197, 2.534, 3.678], [0.145, 3.761, 9.457], [6.118, 0.037, 9.617], [1.535, 0.049, 1.047], [8.056, 10.045, 2.532], [0.592, 5.315, 2.729], [6.554, 3.164, 5.566], [1.027, 10.726, 7.301], [1.337, 4.817, 5.578], [5.957, 2.679, 2.332], [8.242, 4.1, 8.995], [3.258, 8.732, 6.502], [5.79, 10.711, 1.3], [10.672, 2.958, 6.923], [6.789, 1.081, 4.223], [9.681, 5.964, 5.016], [2.946, 1.383, 8.939], [9.639, 0.221, 0.996], [3.184, 5.103, 4.02], [8.707, 6.998, 2.339], [6.683, 5.069, 3.822], [8.004, 1.822, 7.292], [2.386, 4.114, 8.591], [4.145, 4.158, 6.186], [2.614, 2.182, 6.685], [8.204, 7.519, 8.463], [9.038, 1.889, 3.076], [2.692, 7.46, 1.832], [3.673, 1.954, 3.886], [0.028, 8.762, 10.025], [6.967, 7.555, 5.212], [9.357, 3.464, 4.951], [2.038, 0.004, 5.058], [8.062, 6.029, 0.044], [1.203, 7.788, 4.718], [9.367, 8.502, 4.514], [4.695, 10.734, 5.652], [3.724, 9.284, 0.463], [7.791, 8.812, 0.014], [5.347, 1.636, 7.562], [4.691, 6.746, 6.497], [5.764, 4.272, 8.175], [7.476, 5.671, 6.928], [10.177, 8.695, 6.977], [9.585, 0.456, 5.627], [10.702, 2.757, 1.102], [10.291, 5.765, 7.491], [6.171, 4.588, 0.023], [5.81, 9.43, 3.704], [0.181, 1.031, 9.5], [8.479, 10.438, 8.981], [3.57, 10.175, 2.963], [2.26, 7.267, 9.823], [2.203, 6.56, 7.445], [5.022, 2.438, 9.907], [4.021, 7.62, 4.124], [0.165, 8.075, 1.71], [2.735, 4.045, 0.799], [3.785, 1.499, 1.31], [6.653, 9.628, 6.877], [0.232, 10.5, 3.397], [8.549, 4.248, 2.034], [7.96, 2.084, 10.586], [5.552, 7.449, 9.042], [3.687, 9.76, 8.689], [6.217, 7.509, 2.022]], "Zr": [[8.827, 7.21, 6.405], [6.961, 5.765, 9.006], [9.331, 4.098, 10.682], [10.308, 9.986, 8.548], [2.711, 5.47, 2.113], [7.653, 0.074, 0.442], [7.395, 3.054, 3.729]]}}, "run_times": ["melt and quench on the learned potential PET-MAD-S 1.6 (with VASP's single points, to correct its pressure), 6 runs (98 to 103 atoms): 7,082 to 10,387 s each on 4 vCPUs (AMD EPYC).", "r²SCAN+rVV10 relaxation in VASP, 6 runs (98 to 103 atoms): 401 to 672 s each on 16 vCPUs (AMD EPYC).", "r²SCAN response to a field in VASP, 4 runs (98 to 103 atoms): 1,231 to 1,819 s each on 16 vCPUs (AMD EPYC, Intel Xeon).", "r²SCAN+rVV10 force constants in VASP, 4 runs (98 to 103 atoms): 486 to 955 s each on 16 vCPUs (AMD EPYC, Intel Xeon).", "r²SCAN+rVV10 elastic constants in VASP, 6 runs (98 to 103 atoms): 805 to 2,010 s each on 16 vCPUs (AMD EPYC, Intel Xeon).", "HSE06 levels in VASP, 4 runs (98 to 103 atoms): 216 to 329 s each on 16 vCPUs (AMD EPYC).", "r²SCAN optical spectrum in VASP, 4 runs (98 to 103 atoms): 555 to 1,000 s each on 16 vCPUs (AMD EPYC)."]}